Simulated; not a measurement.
{"formula": "TlScSe4", "space_group": "P4/nbm", "property": "electric field gradients and quadrupole couplings", "method": {"name": "r²SCAN+rVV10", "program": "dft", "known_error": "In our tests on 74 crystals, 83 quadrupole couplings of various elements lay typically 10% from the measured ones, and within 25% four times in five, though small ones can be far off."}, "notes": ["The gradients are for atoms at rest. Vzz is the tensor's principal value of largest size. A coupling is the size of eQVzz/h, for the isotope's tabulated quadrupole moment Q (Stone, IAEA, INDC(NDS)-0833, 2021).", "Spin–orbit coupling is left out, which can move the gradients at and beside Tl. In our tests it moved some heavy elements' by next to nothing, and Bi's in Bi₂Se₃ by over half.", "We haven't compared a gradient at Tl with measurement, so the known error doesn't cover it."], "caution": "The crystal's structure or ground state is in some doubt; see the notes after the results.", "structure": {"origin_choice": 2, "cell": {"a": 6.052, "c": 8.103}, "sites": [["Tl", "2a", 0.25, 0.25, 0], ["Sc", "2b", 0.25, 0.25, 0.5], ["Se", "8m", 0.11, 0.89, 0.3008]], "relaxed_in": "r²SCAN+rVV10", "starting_structure": "a calculated one, made by putting other elements into a structure from the Materials Project or the Crystallography Open Database and relaxing it with the learned potential PET-OMat"}, "values": {"sites": {"Tl": {"Vzz_1e21_V_per_m2": -4.9, "asymmetry": 0.0}, "Sc": {"Vzz_1e21_V_per_m2": 1.25, "asymmetry": 0.0, "Vzz_axis": "along c", "isotope": "45Sc", "quadrupole_coupling_size_MHz": 6.67, "highest_NQR_line_MHz": 1.43}, "Se": {"Vzz_1e21_V_per_m2": 50.2, "asymmetry": 0.12}}}, "ground_state": {"method": "r²SCAN+rVV10", "program": "dft", "energy_above_hull_meV_per_atom": 38, "magnetic_order": "none"}, "notes_on_the_results": {"notes": ["The remaining notes are on the crystal's structure and ground state.", "In r²SCAN+rVV10, a gap as narrow as this crystal's is often half the real one, or less."]}, "run_times": {"this_property": ["r²SCAN+rVV10 single point with electric field gradients (12 atoms, 150 k-points): 30 s on 4 vCPUs (Intel Xeon)."]}}